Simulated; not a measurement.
{"formula": "TlTcH2Br8", "space_group": "C2/m", "property": "magnetic ground state among collinear orders", "method": {"name": "r²SCAN+rVV10", "program": "dft", "known_error": "On insulators without a U in our tests, it told rightly whether a magnet has a net moment or is an antiferromagnet in 124 of 135, missed measured ordered moments by 0.4 μB on average, and gave an order to 9 of 22 that really have none. Its competing phases and elements may have used any of our builds. Put on one zero, their energies agreed within 0.13 meV per atom in nine of ten, but about one magnetic run in fifty ended in another state."}, "notes": ["The moments are spins alone, and a site's is that within a sphere whose radius is about 0.4 of its atom's shortest bond. That holds only a third to three quarters of a 4d or 5d ion's spin.", "A label such as Br3 counts that element's sites, in the structure's order.", "The values with spin–orbit coupling rest on a further run, with no atom moved and the spins started along c. All the others leave it out.", "Without a U, the gap in r²SCAN+rVV10 of a compound with moments on an open d shell can be several times too narrow."], "caution": "Some of these results are doubtful; see the notes after them.", "structure": {"cell": {"a": 10.541, "b": 7.883, "c": 7.901, "beta": 92.98}, "sites": [["Tl", "2a", 0, 0, 0], ["Tc", "2c", 0, 0, 0.5], ["H", "4i", 0.2679, 0, 0.7872], ["Br", "4i", 0.2384, 0, 0.5217], ["Br", "4i", 0.2898, 0, 0.9766], ["Br", "8j", 0.0023, 0.2267, 0.2782]], "relaxed_in": "r²SCAN+rVV10", "starting_structure": "a calculated one from the Alexandria database"}, "values": {"magnetic_order": "antiferromagnetic", "kind_of_order_is_decided_in_this_method": true, "net_moment_μB_per_formula_unit": 0.0, "site_moments_μB": {"Tc": [1.81, -1.81], "Br3": [0.04, -0.04], "Br1": [0.03, -0.03]}, "with_spin_orbit": {"sizes_of_spin_moments_μB": {"Tc": 1.8}}, "without_it_on_the_same_k_points": {"sizes_of_spin_moments_μB": {"Tc": 1.82}}, "list_of_orders": [{"order": "the ground state's order (spins opposed in all of the Tc–Tc pairs at 6.56 Å and all at 7.99 Å)", "energy_meV_per_magnetic_atom": -32}, {"order": "spins opposed in half of the Tc–Tc pairs at 6.56 Å and all at 7.99 Å", "energy_meV_per_magnetic_atom": -30}, {"order": "spins opposed in none of the Tc–Tc pairs at 6.56 Å and all at 7.99 Å", "energy_meV_per_magnetic_atom": -26}, {"order": "spins opposed in all of the Tc–Tc pairs at 6.56 Å and none at 7.99 Å", "energy_meV_per_magnetic_atom": -5.5}, {"order": "parallel spins", "energy_meV_per_magnetic_atom": 0}]}, "ground_state": {"method": "r²SCAN+rVV10", "program": "dft", "energy_above_hull_meV_per_atom": 25}, "notes_on_the_results": {"notes": ["By their coarse meshes of k-points, the list's energies can be several meV off.", "The crystal's relaxation began in space group P-1 with 12 atoms in the primitive cell, and ended within 0.03 Å of the higher symmetry of space group C2/m.", "Spins are opposed in all of the Tc–Tc pairs at 6.58 Å and in none at 7.88 Å. With its spins parallel, the net moment is 2.05 μB per formula unit, which counts the spin outside the spheres too.", "This is the lowest state found from 11 collinear starts. The list's distances and energies, per Tc, are from rougher runs with fewer k-points, on the structure relaxed from parallel spins. With the two compared states relaxed and with the full k-points, this state lies 39 meV per Tc below parallel spins. The list leaves out further states, from −3.9 up. In the list, the states at −5.5 and 0 are metals."]}}